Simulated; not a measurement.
{"material": "amorphous SiO₂/largely crystalline HfO₂ with an oxide layer of Mo", "family": "dipole layers between amorphous silica and largely crystalline hafnia", "design": {"dopant": "Mo", "codopant": null, "share": 50}, "added_cations_1e14_per_cm2": {"Mo": 7.26}, "method": "Learned potentials made this structure. NEP89 quenched the two films, and PET-MAD relaxed them, and then, with every mass set to 25 u, melted the middle of the stack at 5000 K, held it at 3200 K for 4.5 ps, cooled it to 1400 K in 9 ps and then to 100 K, and relaxed it. r²SCAN at 500 eV (PAW, Γ point, dipole correction) then relaxed it for up to 12 steps, towards 0.12 eV/Å. Atoms tagged 0 stayed where the potentials put them, and those tagged 2 moved as one body. The undoped stacks' and crystalline oxides' values were calculated beforehand in the DFT code, with the same PAW files. A threshold shift is the vacuum step of a blank, which is the same stack with a layer of HfO₂, less this stack's.", "check_against_measurements": "This method missed its check: for six elements, differences between mean shifts were 0.32 V off, where 0.25 was allowed and predicting no change gives 0.44. That supports a large change's direction, and not its size. The other quantities are unchecked. No measured shift was compared for Mo.", "limits": "There is no silicon channel, gate metal or fixed charge, and the layer was put at the interface by hand. The potentials have no explicit long-range electrostatics. PET-MAD's energies favour large dipoles more than r²SCAN's do, so it probably exaggerates differences between layers. The slab's free faces can set its gap. The melt's height is fixed by an assumed volume for each oxide, which the added thickness mostly repeats.", "note": "This is one small glass. Its step scatters from glass to glass by 0.6 to 1.2 V, depending on the layer, so only the mean of many is a prediction. A state's shares are as the DFT code divides it among the atoms, and another division would give other shares.", "zero_of_the_shifts": "The blank only adds HfO₂ to HfO₂, which should shift nothing, yet its vacuum step lies 0.26 ± 0.05 V from that of the stack with no layer, for an unknown cause. So the zero of these shifts is unsure by about that much, and those from the blank were mostly more negative than the measured ones. This layer's mean shift is negative from the blank and positive from the stack with no layer, so the calculation doesn't show which way it moves a threshold.", "threshold_shift_of_all_cells_V": {"mean": -0.252, "standard_error": 0.083, "cells": 124, "mean_from_the_stack_with_no_layer": 0.008}, "r2SCAN": {"vacuum_step_hafnia_less_silica_eV": -0.807, "slab_gap_eV": 2.095, "highest_filled_state_shares": {"O": 0.95, "Si": 0.0, "Hf": 0.05, "Mo": 0.0}, "lowest_empty_state_shares": {"O": 0.38, "Si": 0.0, "Hf": 0.03, "Mo": 0.59}, "threshold_shift_V": -0.717, "largest_force_left_eV_per_angstrom": 0.098, "dopants": {"Mo": {"effective_coordination_number": 3.71, "oxygen_bond_angstrom": 1.774, "share_of_its_oxygens_on_Si": 0.19, "share_of_its_oxygens_on_Hf": 0.38}}, "Si_O_Si_bridges": 45, "oxygens_on_one_Si": 6, "O_O_bonds": 0}, "structure_from_the_learned_potentials": {"cell_angstrom": [10.5, 10.5, 31.0], "elements": "O Si Si O O O Si O O O O Si O Si Si O Si Si O O O Si Si O O O O O O O O O Si O O O Si Si O O O Si O O O O Si O Si O Si O O O O Si O O Si Si O O Si Si O O Si O Si O O O Hf O O Hf O O Hf O O O Hf Hf Hf O O Hf O O Hf O O Hf O O O Hf O O O O O O Hf Hf O O O O O O O O O O O Hf Hf O O O O O O Hf Hf O O Hf O O Hf Hf Hf O O O O Hf O Hf Hf Hf O Mo O O O O O O Mo Mo Mo Mo O O O Mo O O O O Mo O O Mo O O O O O O O O", "tags": "11011110011110101111101110110111100101000000001100000110011111001001000012212211222112212211122211111112211121121222122111212212221122222111122111111111111111111111111111111111", "positions_angstrom": [[1.539, 2.785, 9.915], [1.655, 7.974, 9.502], [0.545, 3.571, 8.947], [0.5, 2.464, 12.302], [10.18, 4.574, 9.937], [8.389, 2.67, 11.749], [4.582, 2.254, 11.624], [4.433, 6.752, 5.361], [5.133, 9.379, 5.856], [8.826, 9.054, 10.597], [4.847, 5.463, 9.584], [0.18, 5.785, 10.926], [9.139, 0.577, 13.075], [8.955, 9.348, 6.997], [5.316, 9.977, 12.209], [5.259, 4.156, 5.416], [8.575, 7.534, 11.147], [7.779, 0.336, 13.94], [1.821, 9.857, 13.179], [4.993, 1.823, 10.094], [9.709, 6.62, 11.959], [8.358, 6.497, 8.251], [2.596, 8.727, 12.271], [5.759, 3.217, 12.172], [3.16, 2.969, 11.865], [4.256, 7.725, 7.798], [8.445, 6.617, 9.836], [2.2, 7.242, 12.808], [6.817, 6.023, 8.174], [4.592, 0.9, 12.5], [8.1, 10.317, 15.423], [6.657, 9.968, 13.141], [5.862, 0.544, 9.545], [9.848, 2.943, 7.973], [9.446, 10.3, 8.211], [5.007, 6.532, 13.583], [4.066, 5.213, 5.794], [1.634, 3.297, 11.485], [5.896, 3.523, 7.827], [5.955, 1.586, 5.901], [10.474, 4.151, 5.684], [6.244, 3.152, 6.281], [1.408, 8.662, 8.034], [2.59, 8.597, 5.793], [10.284, 9.016, 6.072], [8.441, 7.936, 7.571], [7.208, 3.748, 11.623], [9.901, 0.901, 10.559], [6.064, 0.06, 6.515], [7.864, 3.404, 6.094], [1.165, 8.214, 6.501], [2.559, 4.74, 5.347], [1.379, 4.453, 7.85], [7.47, 0.728, 9.614], [6.589, 2.487, 16.848], [1.242, 4.994, 6.298], [0.971, 6.608, 6.33], [2.689, 6.736, 9.524], [9.626, 1.671, 11.957], [8.895, 10.446, 9.738], [5.596, 9.841, 10.611], [7.046, 4.117, 10.065], [9.262, 3.897, 6.759], [3.867, 6.323, 8.587], [2.126, 8.959, 10.711], [5.434, 0.229, 8.015], [4.122, 8.143, 6.2], [0.402, 7.074, 9.921], [6.134, 4.733, 8.888], [9.126, 5.378, 7.4], [7.634, 10.082, 6.358], [3.843, 5.244, 7.394], [3.842, 5.681, 20.472], [5.582, 7.635, 23.836], [5.581, 10.358, 23.643], [0.04, 0.466, 20.155], [9.082, 7.634, 23.835], [7.334, 5.149, 25.598], [0.245, 5.766, 20.183], [3.787, 4.137, 21.856], [9.084, 10.358, 23.643], [0.331, 2.708, 25.648], [9.082, 3.856, 25.225], [9.257, 3.145, 21.614], [7.265, 0.325, 20.279], [3.831, 5.149, 25.598], [9.08, 2.384, 23.835], [2.288, 2.849, 21.338], [3.831, 7.957, 25.65], [7.331, 2.707, 25.653], [9.058, 8.28, 21.581], [9.027, 6.97, 20.06], [0.609, 4.114, 21.427], [9.083, 9.105, 25.226], [0.332, 7.957, 25.649], [0.333, 10.4, 25.6], [4.394, 2.52, 14.947], [2.512, 4.944, 17.675], [8.978, 1.75, 20.196], [5.558, 4.51, 20.13], [4.579, 4.073, 17.633], [3.21, 9.394, 18.584], [7.346, 6.844, 22.01], [0.331, 5.15, 25.598], [2.082, 3.855, 25.224], [7.412, 5.581, 20.424], [3.91, 1.687, 21.951], [2.668, 4.144, 19.64], [7.332, 10.398, 25.6], [3.929, 6.866, 22.112], [5.375, 8.501, 17.122], [9.084, 5.109, 23.64], [7.084, 1.486, 22.007], [2.083, 10.358, 23.643], [5.582, 5.109, 23.642], [5.582, 2.384, 23.837], [7.382, 4.048, 21.81], [5.582, 3.856, 25.225], [7.331, 6.52, 24.124], [0.023, 9.557, 15.611], [10.481, 0.239, 18.037], [2.076, 6.834, 20.375], [2.082, 2.383, 23.835], [7.723, 0.326, 18.108], [3.832, 2.708, 25.651], [3.832, 1.269, 24.126], [5.569, 2.993, 21.705], [7.332, 7.957, 25.652], [2.081, 5.109, 23.641], [2.082, 9.105, 25.225], [7.254, 9.354, 21.785], [4.289, 1.462, 18.134], [0.331, 6.519, 24.124], [5.583, 9.105, 25.226], [0.33, 1.269, 24.125], [2.082, 7.635, 23.833], [3.832, 10.399, 25.601], [0.417, 1.639, 21.916], [5.487, 7.088, 20.08], [2.105, 8.248, 21.787], [2.4, 8.292, 15.382], [7.331, 1.269, 24.126], [3.831, 6.52, 24.124], [5.476, 8.428, 21.681], [2.644, 5.431, 15.672], [6.698, 6.401, 13.495], [2.117, 2.795, 17.318], [5.701, 9.517, 19.732], [2.569, 0.211, 16.371], [1.354, 4.909, 11.697], [3.722, 6.517, 18.385], [8.943, 9.7, 20.092], [2.641, 1.233, 17.922], [1.399, 10.36, 14.949], [4.591, 8.328, 18.588], [8.959, 10.036, 17.13], [0.197, 6.928, 22.053], [7.147, 1.845, 14.142], [0.3, 6.637, 14.821], [6.026, 3.447, 18.357], [7.197, 4.733, 18.309], [3.714, 9.3, 21.51], [1.918, 1.374, 19.691], [9.092, 4.501, 20.108], [1.96, 6.783, 14.649], [7.402, 7.093, 14.859], [6.138, 2.179, 19.742], [6.024, 2.91, 15.116], [4.187, 8.875, 12.518], [8.819, 8.419, 17.498], [0.791, 5.561, 18.27], [6.293, 4.586, 14.851], [7.238, 7.546, 12.056], [0.872, 1.44, 14.766], [7.582, 4.952, 12.608], [0.525, 9.367, 21.305]]}, "structure_after_r2SCAN": {"cell_angstrom": [10.5, 10.5, 31.0], "elements": "O Si Si O O O Si O O O O Si O Si Si O Si Si O O O Si Si O O O O O O O O O Si O O O Si Si O O O Si O O O O Si O Si O Si O O O O Si O O Si Si O O Si Si O O Si O Si O O O Hf O O Hf O O Hf O O O Hf Hf Hf O O Hf O O Hf O O Hf O O O Hf O O O O O O Hf Hf O O O O O O O O O O O Hf Hf O O O O O O Hf Hf O O Hf O O Hf Hf Hf O O O O Hf O Hf Hf Hf O Mo O O O O O O Mo Mo Mo Mo O O O Mo O O O O Mo O O Mo O O O O O O O O", "tags": "11011110011110101111101110110111100101000000001100000110011111001001000012212211222112212211122211111112211121121222122111212212221122222111122111111111111111111111111111111111", "positions_angstrom": [[1.539, 2.789, 9.915], [1.662, 7.986, 9.5], [0.545, 3.571, 8.947], [0.489, 2.485, 12.289], [10.182, 4.579, 9.933], [8.377, 2.685, 11.737], [4.584, 2.284, 11.617], [4.433, 6.752, 5.361], [5.133, 9.379, 5.856], [8.84, 9.064, 10.588], [4.846, 5.459, 9.581], [0.186, 5.794, 10.914], [9.127, 0.608, 13.07], [8.955, 9.348, 6.997], [5.294, 10.006, 12.21], [5.259, 4.156, 5.416], [8.584, 7.546, 11.144], [7.757, 0.374, 13.922], [1.794, 9.937, 13.147], [5.001, 1.845, 10.092], [9.726, 6.64, 11.946], [8.358, 6.497, 8.251], [2.562, 8.788, 12.26], [5.757, 3.258, 12.167], [3.162, 2.994, 11.856], [4.256, 7.725, 7.798], [8.445, 6.624, 9.836], [2.14, 7.309, 12.791], [6.817, 6.023, 8.174], [4.59, 0.94, 12.502], [8.056, 10.358, 15.407], [6.643, 9.998, 13.126], [5.853, 0.554, 9.545], [9.848, 2.943, 7.973], [9.446, 10.3, 8.211], [5.052, 6.634, 13.618], [4.066, 5.213, 5.794], [1.632, 3.31, 11.481], [5.896, 3.523, 7.827], [5.955, 1.586, 5.901], [10.474, 4.151, 5.684], [6.244, 3.152, 6.281], [1.408, 8.662, 8.034], [2.59, 8.597, 5.793], [10.284, 9.016, 6.072], [8.441, 7.936, 7.571], [7.212, 3.78, 11.612], [9.895, 0.917, 10.551], [6.064, 0.06, 6.515], [7.864, 3.404, 6.094], [1.165, 8.214, 6.501], [2.559, 4.74, 5.347], [1.379, 4.453, 7.85], [7.463, 0.722, 9.616], [6.575, 2.602, 16.806], [1.242, 4.994, 6.298], [0.971, 6.608, 6.33], [2.712, 6.762, 9.541], [9.616, 1.692, 11.944], [8.894, 10.453, 9.734], [5.565, 9.862, 10.612], [7.056, 4.118, 10.051], [9.262, 3.897, 6.759], [3.867, 6.323, 8.587], [2.109, 8.998, 10.696], [5.434, 0.229, 8.015], [4.122, 8.143, 6.2], [0.416, 7.069, 9.898], [6.134, 4.733, 8.888], [9.126, 5.378, 7.4], [7.634, 10.082, 6.358], [3.843, 5.244, 7.394], [3.791, 5.776, 20.423], [5.534, 7.708, 23.79], [5.532, 10.431, 23.596], [0.006, 0.555, 20.119], [9.033, 7.707, 23.788], [7.285, 5.221, 25.551], [0.195, 5.85, 20.15], [3.729, 4.237, 21.812], [9.036, 10.43, 23.597], [0.282, 2.78, 25.601], [9.033, 3.928, 25.178], [9.203, 3.219, 21.57], [7.219, 0.416, 20.231], [3.782, 5.222, 25.552], [9.031, 2.456, 23.788], [2.238, 2.946, 21.302], [3.782, 8.03, 25.603], [7.283, 2.78, 25.607], [9.012, 8.368, 21.541], [8.982, 7.062, 20.024], [0.558, 4.198, 21.394], [9.034, 9.177, 25.18], [0.284, 8.029, 25.603], [0.284, 10.472, 25.554], [4.387, 2.662, 14.926], [2.442, 5.04, 17.645], [8.942, 1.839, 20.139], [5.503, 4.599, 20.1], [4.523, 4.181, 17.627], [3.138, 9.521, 18.541], [7.284, 6.928, 21.963], [0.282, 5.222, 25.552], [2.034, 3.927, 25.178], [7.368, 5.658, 20.378], [3.863, 1.783, 21.902], [2.603, 4.232, 19.601], [7.283, 10.47, 25.554], [3.884, 6.948, 22.07], [5.295, 8.618, 17.096], [9.035, 5.181, 23.594], [7.051, 1.578, 21.961], [2.034, 10.43, 23.597], [5.534, 5.182, 23.595], [5.534, 2.456, 23.791], [7.335, 4.137, 21.768], [5.534, 3.928, 25.178], [7.283, 6.592, 24.078], [-0.01, 9.703, 15.582], [10.449, 0.328, 18.0], [2.024, 6.921, 20.338], [2.034, 2.456, 23.789], [7.676, 0.409, 18.074], [3.783, 2.78, 25.604], [3.783, 1.341, 24.08], [5.517, 3.091, 21.674], [7.284, 8.029, 25.605], [2.032, 5.181, 23.595], [2.033, 9.177, 25.179], [7.207, 9.44, 21.737], [4.267, 1.572, 18.092], [0.282, 6.592, 24.077], [5.534, 9.178, 25.18], [0.282, 1.341, 24.078], [2.033, 7.708, 23.787], [3.783, 10.471, 25.555], [0.365, 1.72, 21.872], [5.429, 7.18, 20.026], [2.062, 8.328, 21.75], [2.334, 8.386, 15.345], [7.282, 1.342, 24.08], [3.783, 6.592, 24.077], [5.438, 8.504, 21.649], [2.527, 5.513, 15.64], [6.734, 6.434, 13.52], [2.089, 2.871, 17.294], [5.646, 9.608, 19.685], [2.562, 0.316, 16.322], [1.358, 4.922, 11.69], [3.647, 6.627, 18.35], [8.903, 9.798, 20.07], [2.619, 1.313, 17.894], [1.381, 10.47, 14.915], [4.518, 8.44, 18.562], [8.931, 10.122, 17.108], [0.15, 7.017, 22.011], [7.119, 1.879, 14.119], [0.196, 6.786, 14.794], [5.979, 3.55, 18.323], [7.139, 4.844, 18.278], [3.675, 9.367, 21.446], [1.879, 1.468, 19.648], [9.048, 4.584, 20.076], [1.859, 6.88, 14.632], [7.469, 7.129, 14.864], [6.1, 2.284, 19.704], [6.031, 2.992, 15.075], [4.152, 8.92, 12.523], [8.808, 8.503, 17.467], [0.732, 5.656, 18.233], [6.346, 4.667, 14.808], [7.261, 7.579, 12.068], [0.884, 1.562, 14.723], [7.595, 4.995, 12.569], [0.49, 9.447, 21.253]]}, "run_times": ["melt and quench of 2 cells with the learned potential PET-MAD, 64 runs (176 atoms): 2,245 to 7,920 s each on 4 vCPUs (AMD EPYC, Intel Xeon).", "r²SCAN relaxation, 128 runs (176 atoms): 134 to 1,519 s each on 16 vCPUs (AMD EPYC, Intel Xeon).", "HSE06 single point, 4 runs (176 atoms): 613 to 1,022 s each on 16 vCPUs (AMD EPYC, Intel Xeon)."]}